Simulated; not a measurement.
{"formula": "CoMn2S4", "space_group": "Imma", "property": "band gap", "method": {"name": "HSE06, without phonons or spin–orbit coupling", "program": "dft", "known_error": "In our tests on 44 magnetic insulators of 3d metals, HSE06 missed the measured gap, mostly an edge of absorption, by 0.7 eV on average, and was usually too wide."}, "notes": ["If this gap lies between the filled and the empty d levels of Co, HSE06 may overstate it, since in pyrite it sets such levels over 1 eV farther apart than GW does (Zhang and Jiang, 2021, Front. Chem. 9, 747972).", "HSE06 can hold up moments and open a false gap in a compound that is really a metal, as many with one d electron or a mixed valence are.", "Coordinates of k are in the reciprocal axes of the conventional cell.", "The remaining notes are on the crystal's structure and ground state.", "Without a U, r²SCAN can turn an insulating sulfide or selenide with moments into a metal, as r²SCAN did GaV₄S₈ in our tests, though most such metals had no gap in HSE06 either.", "r²SCAN can give a metal moments that are too large, or that the real one lacks, and can choose the wrong order."], "caution": "The crystal's structure or ground state is in some doubt; see the notes after the results.", "structure": {"cell": {"a": 6.93, "b": 6.911, "c": 10.162}, "sites": [["Co", "4c", 0.25, 0.25, 0.25], ["Mn", "4a", 0, 0, 0], ["Mn", "4e", 0, 0.25, 0.6197], ["S", "8h", 0, 0.0301, 0.2467], ["S", "8i", 0.2349, 0.25, 0.0253]], "relaxed_in": "r²SCAN", "starting_structure": "a guess, made by putting other elements into another crystal's structure, and relaxing or resizing it with learned potentials"}, "values": {"band_gap_eV": 0.17, "gap_type": "indirect", "valence_top_at": "Γ", "conduction_bottom_at": "zone-boundary point k = (0.5, 0.5, 0.5)", "least_direct_gap_eV": 0.61, "least_direct_gap_at": "zone-boundary point k = (0.5, 0.5, 0.5)"}, "ground_state": {"method": "r²SCAN", "program": "dft", "energy_above_hull_meV_per_atom": 57, "band_gap_eV": 0.0, "magnetic_order": "antiferromagnetic"}, "notes_on_the_results": {"notes": ["The remaining notes are on the crystal's structure and ground state.", "Another structure of this formula, one from Alexandria in space group Fd-3m, lies 53 meV per atom below the crystal.", "In its magnetic order, a distortion shifts atoms by up to 0.01 Å, which is averaged out in the structure that is given."]}, "run_times": {"this_property": ["HSE06 single point with band energies, 3 runs (14 atoms, 4×4×4 k-mesh, spin-polarised): from 66 s (bands at 2 k-points) to 2.4 min (bands at 3 k-points) on 16 vCPUs, summing to 5.1 min.", "PBEsol+U single point, 2 runs (14 atoms, 16 k-points, spin-polarised): 7 to 8 s each on 4 vCPUs (AMD EPYC).", "PBEsol+U search for the lowest filling of the orbitals (14 atoms, 16 k-points, spin-polarised, light settings): 21 s on 4 vCPUs (AMD EPYC).", "Together these used 84 vCPU-minutes."]}}